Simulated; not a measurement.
{"formula": "TiPdAg2", "space_group": "P4mm", "property": "relaxed structure and formation energy", "method": {"name": "r²SCAN", "program": "dft", "known_error": "On alloys and other crystals with few anions or none in our tests, it missed measured formation enthalpies by 0.05 eV per atom and volumes by 1.5% on average. Its competing phases and elements may have used any of our builds. Put on one zero, their energies agreed within 0.13 meV per atom in nine of ten, but about one magnetic run in fifty ended in another state."}, "notes": ["A learned potential took the relaxation's first steps, and DFT finished it. No distortion of lower symmetry was looked for, except any that an order of spins or orbitals brings, so the crystal may be unstable against one.", "The hull is built from a list of measured and predicted phases of these elements, in the same method. Most of those were relaxed by a learned potential and then loosely by DFT, which in a few left the potential's cell as it was.", "In our tests the cohesive energies of 22 transition metals missed by 0.4 eV per atom on average, and a compound carries its elements' errors in proportion.", "The states at the Fermi level are averaged over about 0.1 eV.", "A label such as Ag1 counts that element's sites, in the structure's order.", "The formation energy is relative to ω-Ti (lower in r²SCAN than its usual form), fcc Pd (ferromagnetic in r²SCAN, unlike the real metal; the moments lower that metal by about 10 meV per Pd atom) and fcc Ag.", "Our list of phases has no other structure of this formula, so none was compared.", "r²SCAN can give a metal moments that are too large, or that the real one lacks, and can choose the wrong order."], "caution": "Some of these results are doubtful; see the notes after them.", "values": {"formation_energy_eV_per_atom": -0.183, "energy_above_hull_meV_per_atom": 95, "cohesive_energy_eV_per_atom": 3.81, "band_gap_eV": 0.0, "states_at_fermi_level_per_eV_per_atom": 0.59, "unenhanced_sommerfeld_coefficient_mJ_per_K2_per_mol_of_atoms": 1.39, "density_g_per_cm3": 9.3, "volume_Å3_per_atom": 16.51, "magnetic_order": "antiferromagnetic", "kind_of_order_is_decided_in_this_method": false, "net_moment_μB_per_formula_unit": 0.0, "dimensions_of_bonding": 3, "is_polar": true, "nearest_neighbours_Å": {"Ti–Pd": 2.69, "Pd–Ag": 2.88, "Ag–Ag": 2.89}, "neighbours": {"Ti": "4 Pd at 2.69 Å, 4 Ti at 2.89 Å and 4 Ag at 2.92 Å [cuboctahedron]", "Pd": "4 Ti at 2.69 Å, 4 Ag at 2.88 Å and 4 Pd at 2.89 Å [cuboctahedron]", "Ag1": "4 Pd at 2.88 Å and 8 Ag (4 at 2.89 and 4 at 2.91 Å) [cuboctahedron]", "Ag2": "8 Ag (4 at 2.89 and 4 at 2.91 Å) and 4 Ti at 2.92 Å [cuboctahedron]"}, "lowest_mixture_of_other_formulas": [{"formula": "Ag", "share_of_atoms": 0.5}, {"formula": "Ti2Pd3", "space_group": "Cmcm", "share_of_atoms": 0.312, "formation_energy_eV_per_atom": -0.616, "structure_is_from": "the Materials Project"}, {"formula": "Ti2Pd", "space_group": "I4/mmm", "share_of_atoms": 0.188, "formation_energy_eV_per_atom": -0.453, "structure_is_from": "the Materials Project"}], "energy_above_that_mixture_meV_per_atom": 95}, "structure": {"cell": {"a": 2.886, "c": 7.928}, "sites": [["Ti", "1a", 0, 0, 0], ["Pd", "1b", 0.5, 0.5, 0.2201], ["Ag", "1a", 0, 0, 0.4762], ["Ag", "1b", 0.5, 0.5, 0.7374]], "relaxed_in": "r²SCAN", "before_relaxation": {"source": "a calculated one from the Alexandria database", "space_group": "P4mm", "cell": {"a": 2.92, "c": 7.949}, "sites": [["Ti", "1a", 0, 0, 0], ["Pd", "1b", 0.5, 0.5, 0.2158], ["Ag", "1a", 0, 0, 0.4746], ["Ag", "1b", 0.5, 0.5, 0.7387]]}}, "notes_on_the_results": {"notes": ["The magnetic order is undecided, since the lowest states are too close to rank with confidence."]}, "run_times": {"relaxation_and_ground_state": ["The learned potential PET-MAD, first guess at the structure, which DFT may not use (4 atoms): 11 s on 4 vCPUs (Intel Xeon).", "r²SCAN single point, 10 runs: from 7 s (4 atoms, 726 k-points, spin-polarised, light settings) to 54 s (8 atoms, 384 k-points, spin-polarised, light settings) on 4 vCPUs, summing to 3.3 min.", "r²SCAN single point, 6 runs (spin-polarised): from 13 s (8 atoms, 1,536 k-points) to 49 s (16 atoms, 768 k-points) on 16 vCPUs, summing to 2.9 min.", "r²SCAN relaxation (4 atoms, 588 k-points, spin-polarised, 6 steps): 40 s on 4 vCPUs (Intel Xeon).", "r²SCAN relaxation, 2 runs (spin-polarised, 5 steps): 49 s (4 atoms, 3,072 k-points) and 1.8 min (16 atoms, 168 k-points) on 16 vCPUs (Intel Xeon).", "r²SCAN single point, 2 runs (8 atoms, spin-polarised, light settings): 42 s (384 k-points) and 92 s (400 k-points) on 4 vCPUs.", "r²SCAN single point with band energies (8 atoms, 1,536 k-points, bands at 175 k-points, spin-polarised): 50 s on 16 vCPUs (Intel Xeon).", "Together these used 2.1 vCPU-hours."]}}